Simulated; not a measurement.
{"material": "amorphous Ti₀.₈Tb₀.₂O₁.₃₈N₀.₃₅ on 4H-SiC", "family": "amorphous insulators on GaN and silicon carbide", "design": {"channel": "4H-SiC", "host": "Ti", "guest": "Tb", "share": 0.2, "nitrogen": 0.2}, "what": "one periodic stack of amorphous Ti₀.₈Tb₀.₂O₁.₃₈N₀.₃₅ and 4H-SiC(0001), with two interfaces", "formula": "Tb7Ti29C120H24N15O58Si120", "method": "Quenched from the melt with the learned potential PET-MAD, and partly relaxed in r²SCAN (our DFT code) with the channel's inner planes held. The barriers use this stack's line-up, HSE06 edges for the channel, and dielectric-dependent PBE0 edges for the vibrating glass. The channel is two mirrored halves, whose backs are capped with hydrogen and face each other across a gap.", "check_against_measurements": {"summary": "Barriers for holes were compared with 18 photoemission values from three groups, mostly of simple oxides on GaN. A change of insulator within one group's values was 0.63 eV off, against 1.03 eV for predicting no change, but among the metal oxides alone it was hardly better than predicting no change. Barriers for electrons failed the same check (1.6 eV off, no better than no change), and oxynitrides, the interface's own dipole and the other properties are unchecked.", "properties": {"barrier for holes": {"bar": "missed, with an error in a change of 0.63 eV, where 0.5 was allowed and predicting no change gives 1.03", "least_change_taken_as_resolved": "0.65 eV"}}, "failed": {"barrier for electrons": "an error in a change of 1.63 eV, against a bar of 0.50 and 1.60 for predicting no change"}}, "known_limit": "Against 12 measured cases on GaN and SiC, ten of this method's conduction edges were within about 0.8 eV, as often high as low. MgO's was about 3 eV too low, and that of an oxide of Al and Ti 1.5 eV too high. So a change in the barrier for electrons between insulators was no better than predicting none. Where our DFT code holds a lanthanide's 4f shell in the core, it uses pslibrary's PAW files with an added f projector. That projector was set by agreement with VASP, so a repeat in VASP isn't wholly independent.", "caveats": ["The learned potential treated Tb as Y. DFT has Tb with its 4f shell in the core, so the edges leave out any 4f levels.", "By our own rule, a cell is partly crystallised if its cations' strongest Bragg peak is over half a perfect crystal's. Glassy ones have 0.15 to 0.4 of it, and some lie between.", "The hybrid's gaps of these glasses can miss those of real films by about 2 eV either way. Silica's is 9.9 eV against a measured 8.9 (Afanas'ev and Stesmans, 2000), and MgO's barriers on GaN are 2.3 eV for holes and 0.1 for electrons, against a measured 1.2 and 2.8 (Supardan and colleagues, 2019)."], "quench_ps": 13.8, "partly_crystallised": false, "strongest_bragg_peak_of_the_cations": 0.288, "barriers_ev": {"electrons": -0.666, "holes": 1.139}, "r2scan_gap_at_one_k_point_ev": 1.566, "largest_force_left_ev_angstrom": 0.046, "structure_from_learned_potential": {"lattice_angstrom": [[9.228, 5.328, 0.0], [-9.228, 5.328, 0.0], [0.0, 0.0, 43.505]], "sites_fractional": [["Si", 0.9976, 0.5039, 0.6303], ["Si", 0.1619, 0.8318, 0.6296], ["Si", 0.9922, 0.0022, 0.629], ["Si", 0.1683, 0.3402, 0.6319], ["Si", 0.3345, 0.6709, 0.6283], ["Si", 0.3208, 0.1637, 0.6324], ["Si", 0.4996, 0.5014, 0.631], ["Si", 0.6615, 0.8347, 0.6274], ["Si", 0.4969, 0.002, 0.6308], ["Si", 0.6625, 0.3321, 0.6295], ["Si", 0.8284, 0.6704, 0.6318], ["Si", 0.8299, 0.1686, 0.6295], ["C", 0.1653, 0.6679, 0.6148], ["C", 0.3294, 0.0014, 0.617], ["C", 0.1608, 0.1693, 0.6162], ["C", 0.3338, 0.5025, 0.6156], ["C", 0.4974, 0.8378, 0.6143], ["C", 0.4931, 0.3302, 0.6167], ["C", 0.6639, 0.6678, 0.6154], ["C", 0.8286, 0.0016, 0.6143], ["C", 0.6633, 0.1666, 0.6151], ["C", 0.8293, 0.5026, 0.6164], ["C", 0.9961, 0.8355, 0.6159], ["C", 0.9991, 0.336, 0.6166], ["Si", 0.1664, 0.6668, 0.5719], ["Si", 0.3329, 0.0007, 0.5728], ["Si", 0.166, 0.1675, 0.5725], ["Si", 0.3333, 0.5, 0.5723], ["Si", 0.4995, 0.8343, 0.5715], ["Si", 0.4983, 0.3324, 0.5728], ["Si", 0.6663, 0.6663, 0.5722], ["Si", 0.8328, 0.0005, 0.5715], ["Si", 0.666, 0.1664, 0.572], ["Si", 0.8326, 0.5007, 0.5726], ["Si", 0.9991, 0.8335, 0.5723], ["Si", 0.0002, 0.3338, 0.5727], ["C", 0.1667, 0.5, 0.5577], ["C", 0.3333, 0.8333, 0.5577], ["C", 0.1667, 1.0, 0.5577], ["C", 0.3333, 0.3333, 0.5577], ["C", 0.5, 0.6667, 0.5577], ["C", 0.5, 0.1667, 0.5577], ["C", 0.6667, 0.5, 0.5577], ["C", 0.8333, 0.8333, 0.5577], ["C", 0.6667, 1.0, 0.5577], ["C", 0.8333, 0.3333, 0.5577], ["C", 0.0, 0.6667, 0.5577], ["C", 0.0, 0.1667, 0.5577], ["Si", 0.1667, 0.5, 0.5142], ["Si", 0.3333, 0.8333, 0.5142], ["Si", 0.1667, 1.0, 0.5142], ["Si", 0.3333, 0.3333, 0.5142], ["Si", 0.5, 0.6667, 0.5142], ["Si", 0.5, 0.1667, 0.5142], ["Si", 0.6667, 0.5, 0.5142], ["Si", 0.8333, 0.8333, 0.5142], ["Si", 0.6667, 1.0, 0.5142], ["Si", 0.8333, 0.3333, 0.5142], ["Si", 0.0, 0.6667, 0.5142], ["Si", 0.0, 0.1667, 0.5142], ["C", 0.1667, 0.6667, 0.4997], ["C", 0.3333, 0.0, 0.4997], ["C", 0.1667, 0.1667, 0.4997], ["C", 0.3333, 0.5, 0.4997], ["C", 0.5, 0.8333, 0.4997], ["C", 0.5, 0.3333, 0.4997], ["C", 0.6667, 0.6667, 0.4997], ["C", 0.8333, 0.0, 0.4997], ["C", 0.6667, 0.1667, 0.4997], ["C", 0.8333, 0.5, 0.4997], ["C", 0.0, 0.8333, 0.4997], ["C", 0.0, 0.3333, 0.4997], ["Si", 0.1667, 0.6667, 0.4563], ["Si", 0.3333, 0.0, 0.4563], ["Si", 0.1667, 0.1667, 0.4563], ["Si", 0.3333, 0.5, 0.4563], ["Si", 0.5, 0.8333, 0.4563], ["Si", 0.5, 0.3333, 0.4563], ["Si", 0.6667, 0.6667, 0.4563], ["Si", 0.8333, 0.0, 0.4563], ["Si", 0.6667, 0.1667, 0.4563], ["Si", 0.8333, 0.5, 0.4563], ["Si", 0.0, 0.8333, 0.4563], ["Si", 0.0, 0.3333, 0.4563], ["C", 1.0, 0.5, 0.4419], ["C", 0.1667, 0.8333, 0.4419], ["C", 0.0, 0.0, 0.4419], ["C", 0.1667, 0.3333, 0.4419], ["C", 0.3333, 0.6667, 0.4419], ["C", 0.3333, 0.1667, 0.4419], ["C", 0.5, 0.5, 0.4419], ["C", 0.6667, 0.8333, 0.4419], ["C", 0.5, 1.0, 0.4419], ["C", 0.6667, 0.3333, 0.4419], ["C", 0.8333, 0.6667, 0.4419], ["C", 0.8333, 0.1667, 0.4419], ["Si", 1.0, 0.5, 0.3984], ["Si", 0.1667, 0.8333, 0.3984], ["Si", 0.0, 0.0, 0.3984], ["Si", 0.1667, 0.3333, 0.3984], ["Si", 0.3333, 0.6667, 0.3984], ["Si", 0.3333, 0.1667, 0.3984], ["Si", 0.5, 0.5, 0.3984], ["Si", 0.6667, 0.8333, 0.3984], ["Si", 0.5, 1.0, 0.3984], ["Si", 0.6667, 0.3333, 0.3984], ["Si", 0.8333, 0.6667, 0.3984], ["Si", 0.8333, 0.1667, 0.3984], ["C", 0.1667, 0.6667, 0.3839], ["C", 0.3333, 0.0, 0.3839], ["C", 0.1667, 0.1667, 0.3839], ["C", 0.3333, 0.5, 0.3839], ["C", 0.5, 0.8333, 0.3839], ["C", 0.5, 0.3333, 0.3839], ["C", 0.6667, 0.6667, 0.3839], ["C", 0.8333, 0.0, 0.3839], ["C", 0.6667, 0.1667, 0.3839], ["C", 0.8333, 0.5, 0.3839], ["C", 0.0, 0.8333, 0.3839], ["C", 0.0, 0.3333, 0.3839], ["H", 0.1667, 0.6667, 0.3593], ["H", 0.3333, 0.0, 0.3593], ["H", 0.1667, 0.1667, 0.3593], ["H", 0.3333, 0.5, 0.3593], ["H", 0.5, 0.8333, 0.3593], ["H", 0.5, 0.3333, 0.3593], ["H", 0.6667, 0.6667, 0.3593], ["H", 0.8333, 0.0, 0.3593], ["H", 0.6667, 0.1667, 0.3593], ["H", 0.8333, 0.5, 0.3593], ["H", 0.0, 0.8333, 0.3593], ["H", 0.0, 0.3333, 0.3593], ["Si", 0.0055, 0.5051, 0.9979], ["Si", 0.1701, 0.8399, 0.0011], ["Si", 0.0033, 0.0052, 0.9998], ["Si", 0.17, 0.3355, 0.9991], ["Si", 0.3394, 0.6741, 0.0006], ["Si", 0.3352, 0.168, 0.998], ["Si", 0.5064, 0.5061, 0.9988], ["Si", 0.6709, 0.8334, 0.0002], ["Si", 0.5038, 0.0029, 0.0], ["Si", 0.6698, 0.3385, 0.9997], ["Si", 0.8378, 0.669, 0.0004], ["Si", 0.8365, 0.167, 0.9993], ["C", 0.1707, 0.6714, 0.0143], ["C", 0.3383, 0.0047, 0.0141], ["C", 0.1709, 0.1699, 0.0139], ["C", 0.3367, 0.5039, 0.0133], ["C", 0.5059, 0.8381, 0.0147], ["C", 0.5001, 0.3356, 0.0132], ["C", 0.6708, 0.6687, 0.015], ["C", 0.8356, 0.0014, 0.0145], ["C", 0.6698, 0.1694, 0.0138], ["C", 0.8383, 0.5025, 0.0143], ["C", 0.0027, 0.838, 0.0147], ["C", 0.0029, 0.3361, 0.0131], ["Si", 0.1669, 0.6671, 0.0577], ["Si", 0.3344, 0.0012, 0.0578], ["Si", 0.1677, 0.1673, 0.0575], ["Si", 0.3339, 0.5004, 0.0574], ["Si", 0.5011, 0.8343, 0.058], ["Si", 0.4996, 0.3337, 0.0572], ["Si", 0.6673, 0.6668, 0.058], ["Si", 0.8337, 0.0001, 0.0578], ["Si", 0.6673, 0.1671, 0.0575], ["Si", 0.8344, 0.5003, 0.0576], ["Si", 0.0001, 0.8341, 0.0579], ["Si", 0.0003, 0.3339, 0.0572], ["C", 0.1667, 0.5, 0.0722], ["C", 0.3333, 0.8333, 0.0722], ["C", 0.1667, 1.0, 0.0722], ["C", 0.3333, 0.3333, 0.0722], ["C", 0.5, 0.6667, 0.0722], ["C", 0.5, 0.1667, 0.0722], ["C", 0.6667, 0.5, 0.0722], ["C", 0.8333, 0.8333, 0.0722], ["C", 0.6667, 1.0, 0.0722], ["C", 0.8333, 0.3333, 0.0722], ["C", 0.0, 0.6667, 0.0722], ["C", 0.0, 0.1667, 0.0722], ["Si", 0.1667, 0.5, 0.1158], ["Si", 0.3333, 0.8333, 0.1158], ["Si", 0.1667, 1.0, 0.1158], ["Si", 0.3333, 0.3333, 0.1158], ["Si", 0.5, 0.6667, 0.1158], ["Si", 0.5, 0.1667, 0.1158], ["Si", 0.6667, 0.5, 0.1158], ["Si", 0.8333, 0.8333, 0.1158], ["Si", 0.6667, 1.0, 0.1158], ["Si", 0.8333, 0.3333, 0.1158], ["Si", 0.0, 0.6667, 0.1158], ["Si", 0.0, 0.1667, 0.1158], ["C", 0.1667, 0.6667, 0.1302], ["C", 0.3333, 0.0, 0.1302], ["C", 0.1667, 0.1667, 0.1302], ["C", 0.3333, 0.5, 0.1302], ["C", 0.5, 0.8333, 0.1302], ["C", 0.5, 0.3333, 0.1302], ["C", 0.6667, 0.6667, 0.1302], ["C", 0.8333, 0.0, 0.1302], ["C", 0.6667, 0.1667, 0.1302], ["C", 0.8333, 0.5, 0.1302], ["C", 0.0, 0.8333, 0.1302], ["C", 0.0, 0.3333, 0.1302], ["Si", 0.1667, 0.6667, 0.1736], ["Si", 0.3333, 0.0, 0.1736], ["Si", 0.1667, 0.1667, 0.1736], ["Si", 0.3333, 0.5, 0.1736], ["Si", 0.5, 0.8333, 0.1736], ["Si", 0.5, 0.3333, 0.1736], ["Si", 0.6667, 0.6667, 0.1736], ["Si", 0.8333, 0.0, 0.1736], ["Si", 0.6667, 0.1667, 0.1736], ["Si", 0.8333, 0.5, 0.1736], ["Si", 0.0, 0.8333, 0.1736], ["Si", 0.0, 0.3333, 0.1736], ["C", 1.0, 0.5, 0.188], ["C", 0.1667, 0.8333, 0.188], ["C", 0.0, 0.0, 0.188], ["C", 0.1667, 0.3333, 0.188], ["C", 0.3333, 0.6667, 0.188], ["C", 0.3333, 0.1667, 0.188], ["C", 0.5, 0.5, 0.188], ["C", 0.6667, 0.8333, 0.188], ["C", 0.5, 1.0, 0.188], ["C", 0.6667, 0.3333, 0.188], ["C", 0.8333, 0.6667, 0.188], ["C", 0.8333, 0.1667, 0.188], ["Si", 1.0, 0.5, 0.2315], ["Si", 0.1667, 0.8333, 0.2315], ["Si", 0.0, 0.0, 0.2315], ["Si", 0.1667, 0.3333, 0.2315], ["Si", 0.3333, 0.6667, 0.2315], ["Si", 0.3333, 0.1667, 0.2315], ["Si", 0.5, 0.5, 0.2315], ["Si", 0.6667, 0.8333, 0.2315], ["Si", 0.5, 1.0, 0.2315], ["Si", 0.6667, 0.3333, 0.2315], ["Si", 0.8333, 0.6667, 0.2315], ["Si", 0.8333, 0.1667, 0.2315], ["C", 0.1667, 0.6667, 0.246], ["C", 0.3333, 0.0, 0.246], ["C", 0.1667, 0.1667, 0.246], ["C", 0.3333, 0.5, 0.246], ["C", 0.5, 0.8333, 0.246], ["C", 0.5, 0.3333, 0.246], ["C", 0.6667, 0.6667, 0.246], ["C", 0.8333, 0.0, 0.246], ["C", 0.6667, 0.1667, 0.246], ["C", 0.8333, 0.5, 0.246], ["C", 0.0, 0.8333, 0.246], ["C", 0.0, 0.3333, 0.246], ["H", 0.1667, 0.6667, 0.2706], ["H", 0.3333, 0.0, 0.2706], ["H", 0.1667, 0.1667, 0.2706], ["H", 0.3333, 0.5, 0.2706], ["H", 0.5, 0.8333, 0.2706], ["H", 0.5, 0.3333, 0.2706], ["H", 0.6667, 0.6667, 0.2706], ["H", 0.8333, 0.0, 0.2706], ["H", 0.6667, 0.1667, 0.2706], ["H", 0.8333, 0.5, 0.2706], ["H", 0.0, 0.8333, 0.2706], ["H", 0.0, 0.3333, 0.2706], ["O", 0.3099, 0.2771, 0.8322], ["N", 0.1035, 0.5088, 0.8819], ["Ti", 0.8319, 0.5748, 0.8089], ["Ti", 0.6108, 0.1956, 0.6999], ["O", 0.2017, 0.2398, 0.7236], ["Ti", 0.8508, 0.0, 0.9332], ["O", 0.174, 0.3348, 0.9613], ["Ti", 0.6931, 0.9594, 0.7553], ["O", 0.4415, 0.6131, 0.8416], ["O", 0.921, 0.6076, 0.903], ["O", 0.7804, 0.2434, 0.8231], ["Ti", 0.7483, 0.2378, 0.7833], ["O", 0.2175, 0.9701, 0.8036], ["O", 0.8225, 0.1585, 0.6673], ["O", 0.0284, 0.6036, 0.7222], ["N", 0.1877, 0.0389, 0.907], ["O", 0.1888, 0.3617, 0.6696], ["N", 0.281, 0.1568, 0.6717], ["O", 0.5015, 0.9962, 0.9611], ["Ti", 0.4902, 0.3401, 0.8135], ["O", 0.8421, 0.0966, 0.7795], ["N", 0.9942, 0.1158, 0.9065], ["O", 0.9823, 0.6099, 0.7813], ["O", 0.007, 0.5182, 0.6672], ["O", 0.6543, 0.5094, 0.8383], ["Tb", 0.1721, 0.5324, 0.6988], ["O", 0.841, 0.8371, 0.9105], ["Ti", 0.9973, 0.7238, 0.6943], ["Ti", 0.0082, 0.9466, 0.8838], ["Ti", 0.529, 0.8468, 0.9389], ["O", 0.1656, 0.8513, 0.9634], ["O", 0.015, 0.0206, 0.8421], ["N", 0.8259, 0.6817, 0.6717], ["Tb", 0.3896, 0.923, 0.8075], ["O", 0.6125, 0.8155, 0.7874], ["O", 0.4932, 0.1795, 0.834], ["O", 0.2083, 0.7826, 0.9139], ["Ti", 0.6576, 0.6353, 0.6999], ["Ti", 0.5549, 0.4042, 0.7509], ["O", 0.6417, 0.5341, 0.9032], ["O", 0.6558, 0.8401, 0.6653], ["O", 0.3206, 0.1496, 0.9597], ["Ti", 0.1425, 0.7099, 0.874], ["O", 0.1044, 0.4679, 0.8199], ["Ti", 0.0444, 0.238, 0.7542], ["Tb", 0.2167, 0.5241, 0.929], ["O", 0.1461, 0.8162, 0.667], ["N", 0.5071, 0.4994, 0.6704], ["Ti", 0.2985, 0.9952, 0.9297], ["Ti", 0.4838, 0.7812, 0.8644], ["Ti", 0.578, 0.1451, 0.8658], ["Ti", 0.7611, 0.5052, 0.8789], ["Ti", 0.1679, 0.0954, 0.8146], ["O", 0.2937, 0.708, 0.7841], ["Ti", 0.6323, 0.6836, 0.8199], ["Ti", 0.3671, 0.333, 0.6939], ["Ti", 0.8559, 0.491, 0.7447], ["O", 0.9407, 0.3529, 0.7657], ["Ti", 0.4973, 0.8331, 0.6949], ["N", 0.7418, 0.5608, 0.7296], ["Tb", 0.8235, 0.0515, 0.8313], ["O", 0.1879, 0.4555, 0.7507], ["O", 0.4744, 0.0875, 0.9029], ["N", 0.7456, 0.3165, 0.882], ["O", 0.4988, 0.9996, 0.669], ["O", 0.2607, 0.36, 0.9047], ["O", 0.6911, 0.8222, 0.8494], ["N", 0.6686, 0.8236, 0.9597], ["N", 0.8447, 0.6692, 0.9609], ["O", 0.0599, 0.8265, 0.8663], ["O", 0.4461, 0.7152, 0.9055], ["Tb", 0.2344, 0.4127, 0.8567], ["O", 0.6679, 0.3377, 0.9628], ["O", 0.6591, 0.3106, 0.6668], ["O", 0.004, 0.0244, 0.9622], ["O", 0.4915, 0.2647, 0.7171], ["O", 0.1084, 0.1718, 0.7841], ["O", 0.918, 0.5552, 0.8443], ["O", 0.6379, 0.0239, 0.7149], ["O", 0.5872, 0.0524, 0.7734], ["O", 0.0575, 0.8938, 0.7164], ["O", 0.9884, 0.2463, 0.8544], ["O", 0.3583, 0.7342, 0.7219], ["O", 0.6744, 0.9914, 0.9144], ["Ti", 0.1668, 0.194, 0.9286], ["Ti", 0.0143, 0.6748, 0.9405], ["N", 0.6418, 0.7993, 0.7213], ["O", 0.4664, 0.4902, 0.7277], ["O", 0.8133, 0.7315, 0.8039], ["O", 0.8311, 0.1523, 0.9616], ["Ti", 0.1039, 0.0678, 0.701], ["Tb", 0.6931, 0.206, 0.9319], ["Tb", 0.4337, 0.6357, 0.759], ["O", 0.3491, 0.6854, 0.6659], ["O", 0.7531, 0.3021, 0.7262], ["O", 0.5281, 0.5275, 0.9614], ["N", 0.0245, 0.5253, 0.9584], ["N", 0.3189, 0.787, 0.8524], ["Ti", 0.8039, 0.0094, 0.6926], ["O", 0.425, 0.2496, 0.778], ["O", 0.9682, 0.0071, 0.6671], ["O", 0.519, 0.5153, 0.7886], ["Ti", 0.692, 0.6533, 0.9377], ["Ti", 0.1163, 0.5416, 0.7834], ["Ti", 0.9458, 0.389, 0.8572], ["N", 0.7085, 0.403, 0.7819], ["N", 0.9275, 0.0825, 0.7246], ["O", 0.3568, 0.6931, 0.9629], ["O", 0.5908, 0.9914, 0.8491]]}, "structure_after_r2scan": {"lattice_angstrom": [[9.228, 5.328, 0.0], [-9.228, 5.328, 0.0], [0.0, 0.0, 43.505]], "sites_fractional": [["Si", 0.9986, 0.5033, 0.6303], ["Si", 0.1628, 0.8302, 0.6293], ["Si", 0.9935, 0.0002, 0.6285], ["Si", 0.1688, 0.3375, 0.6316], ["Si", 0.3347, 0.669, 0.6284], ["Si", 0.3215, 0.1609, 0.6319], ["Si", 0.4998, 0.499, 0.631], ["Si", 0.6626, 0.8333, 0.6277], ["Si", 0.4973, 0.9998, 0.6307], ["Si", 0.6636, 0.3301, 0.6296], ["Si", 0.8289, 0.6678, 0.6316], ["Si", 0.8305, 0.1675, 0.6294], ["C", 0.166, 0.6665, 0.6148], ["C", 0.3302, 0.9991, 0.6167], ["C", 0.1614, 0.1676, 0.6158], ["C", 0.3339, 0.5008, 0.6157], ["C", 0.4982, 0.8358, 0.6146], ["C", 0.4946, 0.3289, 0.6167], ["C", 0.6643, 0.6664, 0.6156], ["C", 0.8293, 0.0005, 0.6145], ["C", 0.6639, 0.1651, 0.6152], ["C", 0.8299, 0.5005, 0.6164], ["C", 0.9969, 0.8337, 0.6159], ["C", 0.9996, 0.335, 0.6169], ["Si", 0.1666, 0.6665, 0.5718], ["Si", 0.333, 0.0001, 0.5726], ["Si", 0.166, 0.1672, 0.5723], ["Si", 0.3335, 0.4998, 0.5723], ["Si", 0.4996, 0.8341, 0.5716], ["Si", 0.4985, 0.3321, 0.5727], ["Si", 0.6663, 0.666, 0.5722], ["Si", 0.8327, 0.0002, 0.5715], ["Si", 0.6659, 0.166, 0.572], ["Si", 0.8326, 0.5003, 0.5726], ["Si", 0.9991, 0.833, 0.5722], ["Si", 0.0003, 0.3337, 0.5727], ["C", 0.1667, 0.5, 0.5577], ["C", 0.3333, 0.8333, 0.5577], ["C", 0.1667, 1.0, 0.5577], ["C", 0.3333, 0.3333, 0.5577], ["C", 0.5, 0.6667, 0.5577], ["C", 0.5, 0.1667, 0.5577], ["C", 0.6667, 0.5, 0.5577], ["C", 0.8333, 0.8333, 0.5577], ["C", 0.6667, 1.0, 0.5577], ["C", 0.8333, 0.3333, 0.5577], ["C", 0.0, 0.6667, 0.5577], ["C", 0.0, 0.1667, 0.5577], ["Si", 0.1667, 0.5, 0.5142], ["Si", 0.3333, 0.8333, 0.5142], ["Si", 0.1667, 1.0, 0.5142], ["Si", 0.3333, 0.3333, 0.5142], ["Si", 0.5, 0.6667, 0.5142], ["Si", 0.5, 0.1667, 0.5142], ["Si", 0.6667, 0.5, 0.5142], ["Si", 0.8333, 0.8333, 0.5142], ["Si", 0.6667, 1.0, 0.5142], ["Si", 0.8333, 0.3333, 0.5142], ["Si", 0.0, 0.6667, 0.5142], ["Si", 0.0, 0.1667, 0.5142], ["C", 0.1667, 0.6667, 0.4997], ["C", 0.3333, 0.0, 0.4997], ["C", 0.1667, 0.1667, 0.4997], ["C", 0.3333, 0.5, 0.4997], ["C", 0.5, 0.8333, 0.4997], ["C", 0.5, 0.3333, 0.4997], ["C", 0.6667, 0.6667, 0.4997], ["C", 0.8333, 0.0, 0.4997], ["C", 0.6667, 0.1667, 0.4997], ["C", 0.8333, 0.5, 0.4997], ["C", 0.0, 0.8333, 0.4997], ["C", 0.0, 0.3333, 0.4997], ["Si", 0.1667, 0.6667, 0.4563], ["Si", 0.3333, 0.0, 0.4563], ["Si", 0.1667, 0.1667, 0.4563], ["Si", 0.3333, 0.5, 0.4563], ["Si", 0.5, 0.8333, 0.4563], ["Si", 0.5, 0.3333, 0.4563], ["Si", 0.6667, 0.6667, 0.4563], ["Si", 0.8333, 0.0, 0.4563], ["Si", 0.6667, 0.1667, 0.4563], ["Si", 0.8333, 0.5, 0.4563], ["Si", 0.0, 0.8333, 0.4563], ["Si", 0.0, 0.3333, 0.4563], ["C", 1.0, 0.5, 0.4419], ["C", 0.1667, 0.8333, 0.4419], ["C", 0.0, 0.0, 0.4419], ["C", 0.1667, 0.3333, 0.4419], ["C", 0.3333, 0.6667, 0.4419], ["C", 0.3333, 0.1667, 0.4419], ["C", 0.5, 0.5, 0.4419], ["C", 0.6667, 0.8333, 0.4419], ["C", 0.5, 1.0, 0.4419], ["C", 0.6667, 0.3333, 0.4419], ["C", 0.8333, 0.6667, 0.4419], ["C", 0.8333, 0.1667, 0.4419], ["Si", 1.0, 0.5, 0.3984], ["Si", 0.1667, 0.8333, 0.3984], ["Si", 0.0, 0.0, 0.3984], ["Si", 0.1667, 0.3333, 0.3984], ["Si", 0.3333, 0.6667, 0.3984], ["Si", 0.3333, 0.1667, 0.3984], ["Si", 0.5, 0.5, 0.3984], ["Si", 0.6667, 0.8333, 0.3984], ["Si", 0.5, 1.0, 0.3984], ["Si", 0.6667, 0.3333, 0.3984], ["Si", 0.8333, 0.6667, 0.3984], ["Si", 0.8333, 0.1667, 0.3984], ["C", 0.1667, 0.6667, 0.3839], ["C", 0.3333, 0.0, 0.3839], ["C", 0.1667, 0.1667, 0.3839], ["C", 0.3333, 0.5, 0.3839], ["C", 0.5, 0.8333, 0.3839], ["C", 0.5, 0.3333, 0.3839], ["C", 0.6667, 0.6667, 0.3839], ["C", 0.8333, 0.0, 0.3839], ["C", 0.6667, 0.1667, 0.3839], ["C", 0.8333, 0.5, 0.3839], ["C", 0.0, 0.8333, 0.3839], ["C", 0.0, 0.3333, 0.3839], ["H", 0.1667, 0.6667, 0.3593], ["H", 0.3333, 0.0, 0.3593], ["H", 0.1667, 0.1667, 0.3593], ["H", 0.3333, 0.5, 0.3593], ["H", 0.5, 0.8333, 0.3593], ["H", 0.5, 0.3333, 0.3593], ["H", 0.6667, 0.6667, 0.3593], ["H", 0.8333, 0.0, 0.3593], ["H", 0.6667, 0.1667, 0.3593], ["H", 0.8333, 0.5, 0.3593], ["H", 0.0, 0.8333, 0.3593], ["H", 0.0, 0.3333, 0.3593], ["Si", 0.0043, 0.5006, 0.9988], ["Si", 0.1681, 0.835, 0.0014], ["Si", 0.0017, 0.0014, 0.0002], ["Si", 0.1689, 0.3312, 0.9995], ["Si", 0.3378, 0.67, 0.0008], ["Si", 0.3336, 0.1635, 0.9984], ["Si", 0.505, 0.5019, 0.999], ["Si", 0.6698, 0.8293, 0.0004], ["Si", 0.5023, 0.9986, 0.0002], ["Si", 0.6683, 0.3344, 0.9998], ["Si", 0.8365, 0.6647, 0.0007], ["Si", 0.8354, 0.1635, 0.9995], ["C", 0.1697, 0.6681, 0.0145], ["C", 0.3368, 0.0005, 0.0141], ["C", 0.1698, 0.1662, 0.0141], ["C", 0.3357, 0.5003, 0.0134], ["C", 0.5046, 0.8344, 0.0148], ["C", 0.499, 0.332, 0.0133], ["C", 0.6696, 0.665, 0.0151], ["C", 0.8344, 0.9982, 0.0146], ["C", 0.6687, 0.1659, 0.0138], ["C", 0.8367, 0.4986, 0.0146], ["C", 0.0016, 0.8346, 0.0147], ["C", 0.002, 0.3321, 0.0134], ["Si", 0.1668, 0.6666, 0.0578], ["Si", 0.3342, 0.0004, 0.0578], ["Si", 0.1675, 0.1667, 0.0576], ["Si", 0.3337, 0.4998, 0.0574], ["Si", 0.501, 0.8338, 0.0581], ["Si", 0.4991, 0.3329, 0.0572], ["Si", 0.6672, 0.6663, 0.0581], ["Si", 0.8332, 0.9994, 0.0579], ["Si", 0.667, 0.1664, 0.0575], ["Si", 0.834, 0.4996, 0.0577], ["Si", 0.9998, 0.8335, 0.058], ["Si", 0.0, 0.3332, 0.0573], ["C", 0.1667, 0.5, 0.0722], ["C", 0.3333, 0.8333, 0.0722], ["C", 0.1667, 1.0, 0.0722], ["C", 0.3333, 0.3333, 0.0722], ["C", 0.5, 0.6667, 0.0722], ["C", 0.5, 0.1667, 0.0722], ["C", 0.6667, 0.5, 0.0722], ["C", 0.8333, 0.8333, 0.0722], ["C", 0.6667, 1.0, 0.0722], ["C", 0.8333, 0.3333, 0.0722], ["C", 0.0, 0.6667, 0.0722], ["C", 0.0, 0.1667, 0.0722], ["Si", 0.1667, 0.5, 0.1158], ["Si", 0.3333, 0.8333, 0.1158], ["Si", 0.1667, 1.0, 0.1158], ["Si", 0.3333, 0.3333, 0.1158], ["Si", 0.5, 0.6667, 0.1158], ["Si", 0.5, 0.1667, 0.1158], ["Si", 0.6667, 0.5, 0.1158], ["Si", 0.8333, 0.8333, 0.1158], ["Si", 0.6667, 1.0, 0.1158], ["Si", 0.8333, 0.3333, 0.1158], ["Si", 0.0, 0.6667, 0.1158], ["Si", 0.0, 0.1667, 0.1158], ["C", 0.1667, 0.6667, 0.1302], ["C", 0.3333, 0.0, 0.1302], ["C", 0.1667, 0.1667, 0.1302], ["C", 0.3333, 0.5, 0.1302], ["C", 0.5, 0.8333, 0.1302], ["C", 0.5, 0.3333, 0.1302], ["C", 0.6667, 0.6667, 0.1302], ["C", 0.8333, 0.0, 0.1302], ["C", 0.6667, 0.1667, 0.1302], ["C", 0.8333, 0.5, 0.1302], ["C", 0.0, 0.8333, 0.1302], ["C", 0.0, 0.3333, 0.1302], ["Si", 0.1667, 0.6667, 0.1736], ["Si", 0.3333, 0.0, 0.1736], ["Si", 0.1667, 0.1667, 0.1736], ["Si", 0.3333, 0.5, 0.1736], ["Si", 0.5, 0.8333, 0.1736], ["Si", 0.5, 0.3333, 0.1736], ["Si", 0.6667, 0.6667, 0.1736], ["Si", 0.8333, 0.0, 0.1736], ["Si", 0.6667, 0.1667, 0.1736], ["Si", 0.8333, 0.5, 0.1736], ["Si", 0.0, 0.8333, 0.1736], ["Si", 0.0, 0.3333, 0.1736], ["C", 1.0, 0.5, 0.188], ["C", 0.1667, 0.8333, 0.188], ["C", 0.0, 0.0, 0.188], ["C", 0.1667, 0.3333, 0.188], ["C", 0.3333, 0.6667, 0.188], ["C", 0.3333, 0.1667, 0.188], ["C", 0.5, 0.5, 0.188], ["C", 0.6667, 0.8333, 0.188], ["C", 0.5, 1.0, 0.188], ["C", 0.6667, 0.3333, 0.188], ["C", 0.8333, 0.6667, 0.188], ["C", 0.8333, 0.1667, 0.188], ["Si", 1.0, 0.5, 0.2315], ["Si", 0.1667, 0.8333, 0.2315], ["Si", 0.0, 0.0, 0.2315], ["Si", 0.1667, 0.3333, 0.2315], ["Si", 0.3333, 0.6667, 0.2315], ["Si", 0.3333, 0.1667, 0.2315], ["Si", 0.5, 0.5, 0.2315], ["Si", 0.6667, 0.8333, 0.2315], ["Si", 0.5, 1.0, 0.2315], ["Si", 0.6667, 0.3333, 0.2315], ["Si", 0.8333, 0.6667, 0.2315], ["Si", 0.8333, 0.1667, 0.2315], ["C", 0.1667, 0.6667, 0.246], ["C", 0.3333, 0.0, 0.246], ["C", 0.1667, 0.1667, 0.246], ["C", 0.3333, 0.5, 0.246], ["C", 0.5, 0.8333, 0.246], ["C", 0.5, 0.3333, 0.246], ["C", 0.6667, 0.6667, 0.246], ["C", 0.8333, 0.0, 0.246], ["C", 0.6667, 0.1667, 0.246], ["C", 0.8333, 0.5, 0.246], ["C", 0.0, 0.8333, 0.246], ["C", 0.0, 0.3333, 0.246], ["H", 0.1667, 0.6667, 0.2706], ["H", 0.3333, 0.0, 0.2706], ["H", 0.1667, 0.1667, 0.2706], ["H", 0.3333, 0.5, 0.2706], ["H", 0.5, 0.8333, 0.2706], ["H", 0.5, 0.3333, 0.2706], ["H", 0.6667, 0.6667, 0.2706], ["H", 0.8333, 0.0, 0.2706], ["H", 0.6667, 0.1667, 0.2706], ["H", 0.8333, 0.5, 0.2706], ["H", 0.0, 0.8333, 0.2706], ["H", 0.0, 0.3333, 0.2706], ["O", 0.3081, 0.2543, 0.8317], ["N", 0.0971, 0.4887, 0.8819], ["Ti", 0.8298, 0.5552, 0.8085], ["Ti", 0.6113, 0.1847, 0.6986], ["O", 0.2065, 0.2241, 0.7238], ["Ti", 0.8484, 0.9922, 0.9336], ["O", 0.1728, 0.327, 0.9616], ["Ti", 0.681, 0.9338, 0.7561], ["O", 0.4365, 0.5919, 0.8422], ["O", 0.9179, 0.584, 0.9034], ["O", 0.78, 0.2221, 0.821], ["Ti", 0.747, 0.2187, 0.7814], ["O", 0.2116, 0.9467, 0.8052], ["O", 0.8234, 0.159, 0.6675], ["O", 0.0268, 0.5921, 0.7228], ["N", 0.1835, 0.0234, 0.9079], ["O", 0.1898, 0.3553, 0.6696], ["N", 0.2825, 0.149, 0.6712], ["O", 0.4995, 0.989, 0.9611], ["Ti", 0.4886, 0.3166, 0.8131], ["O", 0.8377, 0.0714, 0.777], ["N", 0.9943, 0.1054, 0.9071], ["O", 0.9813, 0.5895, 0.7817], ["O", 0.009, 0.522, 0.6675], ["O", 0.6496, 0.4888, 0.8383], ["Tb", 0.1744, 0.5249, 0.6988], ["O", 0.8368, 0.8265, 0.9111], ["Ti", 0.9972, 0.708, 0.6928], ["Ti", 0.0036, 0.9325, 0.8849], ["Ti", 0.5276, 0.838, 0.9391], ["O", 0.1619, 0.8412, 0.9635], ["O", 0.0136, 0.0045, 0.8429], ["N", 0.8258, 0.6735, 0.6718], ["Tb", 0.3873, 0.9037, 0.8076], ["O", 0.6079, 0.7965, 0.7883], ["O", 0.4906, 0.1574, 0.8342], ["O", 0.2033, 0.7634, 0.9143], ["Ti", 0.6567, 0.6198, 0.7001], ["Ti", 0.551, 0.3815, 0.7506], ["O", 0.6436, 0.5227, 0.9033], ["O", 0.6597, 0.839, 0.6658], ["O", 0.3174, 0.1405, 0.96], ["Ti", 0.1354, 0.6913, 0.8746], ["O", 0.1013, 0.4459, 0.8199], ["Ti", 0.048, 0.2223, 0.7533], ["Tb", 0.2168, 0.5146, 0.9293], ["O", 0.1482, 0.8143, 0.6668], ["N", 0.5058, 0.4926, 0.6707], ["Ti", 0.295, 0.9828, 0.931], ["Ti", 0.4796, 0.7621, 0.8645], ["Ti", 0.5726, 0.1216, 0.8664], ["Ti", 0.7593, 0.4887, 0.8789], ["Ti", 0.1629, 0.0742, 0.8148], ["O", 0.2917, 0.687, 0.785], ["Ti", 0.627, 0.6576, 0.8214], ["Ti", 0.3628, 0.3208, 0.6932], ["Ti", 0.8544, 0.4759, 0.7442], ["O", 0.9421, 0.3321, 0.7655], ["Ti", 0.4997, 0.8229, 0.6954], ["N", 0.7374, 0.5425, 0.7297], ["Tb", 0.8193, 0.0289, 0.8292], ["O", 0.1895, 0.44, 0.7503], ["O", 0.4696, 0.0711, 0.9034], ["N", 0.7396, 0.2973, 0.8809], ["O", 0.5018, 0.998, 0.6691], ["O", 0.2614, 0.3473, 0.9053], ["O", 0.6882, 0.7998, 0.8496], ["N", 0.6682, 0.8171, 0.96], ["N", 0.8438, 0.6629, 0.9611], ["O", 0.0479, 0.8046, 0.8683], ["O", 0.4474, 0.704, 0.9058], ["Tb", 0.2283, 0.3878, 0.8568], ["O", 0.6654, 0.3323, 0.963], ["O", 0.6623, 0.3098, 0.6671], ["O", 0.0007, 0.017, 0.9626], ["O", 0.4902, 0.2448, 0.7165], ["O", 0.1034, 0.1515, 0.7843], ["O", 0.9142, 0.5371, 0.8445], ["O", 0.6405, 0.0111, 0.7147], ["O", 0.5826, 0.0308, 0.7733], ["O", 0.0509, 0.8767, 0.716], ["O", 0.9801, 0.2236, 0.8545], ["O", 0.3599, 0.7224, 0.7225], ["O", 0.6735, 0.9828, 0.9147], ["Ti", 0.1666, 0.1828, 0.9294], ["Ti", 0.0106, 0.663, 0.9406], ["N", 0.6343, 0.7774, 0.7223], ["O", 0.4665, 0.4704, 0.7278], ["O", 0.8074, 0.7094, 0.8039], ["O", 0.83, 0.1473, 0.9617], ["Ti", 0.1018, 0.0513, 0.7009], ["Tb", 0.6897, 0.1982, 0.9322], ["Tb", 0.4309, 0.6142, 0.7592], ["O", 0.3493, 0.6813, 0.6661], ["O", 0.7509, 0.2847, 0.7271], ["O", 0.5266, 0.5214, 0.9616], ["N", 0.0239, 0.5188, 0.9592], ["N", 0.315, 0.7697, 0.8535], ["Ti", 0.8091, 0.0096, 0.6912], ["O", 0.4263, 0.2252, 0.7774], ["O", 0.9699, 0.002, 0.6667], ["O", 0.5142, 0.4905, 0.7887], ["Ti", 0.6904, 0.6434, 0.9378], ["Ti", 0.1143, 0.521, 0.7834], ["Ti", 0.9411, 0.3682, 0.8566], ["N", 0.7076, 0.3845, 0.782], ["N", 0.9381, 0.0771, 0.7224], ["O", 0.3557, 0.6873, 0.9631], ["O", 0.5891, 0.9707, 0.8487]]}, "definitions": "The barrier for holes is the channel's valence edge less the insulator's, and that for electrons is the insulator's conduction edge less the channel's. By our own rule, the glass's valence edge passes over one filled level for every 20 anions, which in oxides usually puts it 0.2 to 0.7 eV under the highest, and with nitrogen can put it further. Its conduction edge passes over up to as many empty levels that are spread over fewer than ten atoms.", "run_times": ["r²SCAN and HSE06 on the channel's crystal in our DFT code (8 atoms): 8 s on 16 vCPUs (Intel Xeon).", "melt, quench and vibrations of the glass with PET-MAD, 6 runs (109 atoms): 2,028 to 2,793 s each on 4 vCPUs (AMD EPYC).", "r²SCAN relaxation of the glass in our DFT code, 6 runs (109 atoms): 340 to 1,293 s each on 16 vCPUs (Intel Xeon).", "levels of the glass in our DFT code, once with HSE06 and twice with dielectric-dependent PBE0, 6 runs (109 atoms): 410 to 664 s each on 16 vCPUs (Intel Xeon).", "melt and quench of the insulator on the channel with PET-MAD, 10 runs (277 atoms): 1,027 to 2,147 s each on 16 vCPUs (AMD EPYC).", "r²SCAN relaxation of the stack in our DFT code, 10 runs (373 atoms): 274 to 727 s each on 16 vCPUs (Intel Xeon)."]}